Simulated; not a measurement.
{"formula": "BaSe", "space_group": "Fm-3m", "property": "relaxed structure and ground state", "method": {"name": "vdW-DF2", "program": "VASP 6.6.1", "in_general": "The crystal is relaxed with density functional theory in VASP, a plane-wave PAW code, using vdW-DF2, a nonlocal van der Waals functional, with spin. DFT starts from a learned potential's guess (PET-MAD or PET-OMat) where that lies near the starting structure, and from the starting structure too where the guess goes far. A few collinear magnetic orders are tried wherever a moment survives, and the relaxation keeps the starting symmetry unless such an order lowers it. All this is at 0 K, for perfectly ordered crystals, without zero-point energy, spin–orbit coupling or a Hubbard U. VASP gives the energies, forces and stresses, and our own optimiser moves the atoms and the cell, with the stress corrected for the finite cutoff."}, "structure": {"cell": {"a": 6.789}, "sites": [["Ba", "4a", 0, 0, 0], ["Se", "4b", 0.5, 0.5, 0.5]], "relaxed_in": "vdW-DF2", "starting_structure": "a measured one from the Crystallography Open Database", "before_relaxation": {"space_group": "Fm-3m", "cell": {"a": 6.6}, "sites": [["Ba", "4a", 0, 0, 0], ["Se", "4b", 0.5, 0.5, 0.5]]}}, "values": {"volume_Å3_per_atom": 39.11, "density_g_per_cm3": 4.59, "formation_energy_eV_per_atom": -2.221, "band_gap_eV": 2.05, "least_direct_gap_eV": 2.27, "magnetic_order": "none"}, "measured": ["Measured at an unlisted temperature: a = 6.600 Å (Wyckoff, Crystal Structures, volume 1, 1963; COD 9008601). The relaxed volume is 8.8% larger."], "notes_on_the_results": {"notes": ["Relaxed BaSe: space group Fm-3m, 2 atoms in the primitive cell, 39.11 Å³ per atom, 4.59 g/cm³", "Neighbours: Ba has 6 Se at 3.39 Å [BaSe₆ octahedron]. Se has 6 Ba at 3.39 Å.", "Formation energy: −2.221 eV per atom, from bcc Ba (space group Im-3m) and trigonal Se (space group P3_121).", "Magnetism: no moments survive from a start with parallel spins.", "Band gap (vdW-DF2): 2.05 eV, indirect, from Γ to X. The least direct gap is 2.27 eV, at X."]}, "run_times": {"this_calculation": ["VASP, vdW-DF2 single point (2 atoms, 4×4×4 k-mesh, spin-polarised, light settings): 14 s on 16 vCPUs (AMD EPYC).", "The learned potential PET-OMat, finite-difference Hessian to precondition DFT's relaxation, 2 runs (2 atoms): 9 s each on 4 vCPUs (AMD EPYC).", "VASP, vdW-DF2 relaxation, 2 runs (2 atoms): 29 s (4×4×4 k-mesh, 2 steps) and 36 s (6×6×6 k-mesh, 3 steps) on 16 vCPUs (AMD EPYC).", "VASP, vdW-DF2 single point with band energies (2 atoms, 5×5×5 k-mesh, bands at 70 k-points): 22 s on 16 vCPUs (AMD EPYC).", "Together these used 28 vCPU-minutes."]}}